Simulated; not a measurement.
{"formula": "HfIrSb", "space_group": "F-43m", "property": "surface energy and band edges", "of": {"face": "(1 1 1)", "terminations": ["Sb, with Ir at 0.91 Å beneath it as cut", "Hf, with Ir at 0.91 Å beneath it as cut"]}, "method": {"name": "r²SCAN on a slab", "program": "dft"}, "notes": ["The cut breaks 17.5 Hf–Sb (3.15 Å), 5.8 Hf–Ir (2.73 Å) and 5.8 Ir–Sb (2.73 Å) bonds per nm², for the two new faces together.", "The slab's two sides differ, so its energy and stress are their means, and any pair of numbers is in the order of the terminations.", "The slab is bare and stoichiometric. A learned potential (PET-OMat) chose its cut.", "The values leave out spin–orbit coupling.", "The remaining notes are on the crystal's structure and ground state.", "The gap in r²SCAN is typically 20 to 30% too narrow, by our tests.", "With spin–orbit coupling a gap in r²SCAN is usually too narrow, so it needn't be nearer the real one than the gap without."], "caution": "Some of these results are doubtful; see the notes after them.", "structure": {"cell": {"a": 6.299}, "sites": [["Hf", "4a", 0, 0, 0], ["Ir", "4c", 0.25, 0.25, 0.25], ["Sb", "4b", 0.5, 0.5, 0.5]], "relaxed_in": "r²SCAN", "starting_structure": "a calculated one from the Open Quantum Materials Database", "slab": {"atoms": 18, "thickness_A": 21.8, "surface_cell": {"a": 4.45, "b": 4.45, "gamma": 120.0}}}, "values": {"mean_surface_energy_J_per_m2": null, "ionisation_energy_eV": null, "electron_affinity_eV": null}, "ground_state": {"method": "r²SCAN", "program": "dft", "energy_above_hull_meV_per_atom": 0, "magnetic_order": "none"}, "notes_on_the_results": {"notes": ["As cut, the slab has an electric field inside, from a polar cut or from charge that passes between its sides, and it wasn't relaxed. Another termination of this face needn't have one. Such a field tilts a slab's levels, and makes its energy depend on its thickness. So its figures are unreliable, and none is given as a value."], "on_the_method": {"known_error": "None applies, since it gives no value."}}, "run_times": {"this_property": ["The learned potential PET-OMat, first guess at the structure, which DFT may not use (3 atoms): 8 s on 4 vCPUs (AMD EPYC).", "The learned potential PET-OMat, screening and relaxations of candidate slabs, 4 runs (at most 128 atoms): from 20 s (1 face) to 78 s (7 faces) on 16 vCPUs, summing to 2.7 min.", "r²SCAN relaxation in a fixed cell, 10 runs (cell with vacuum): from 15 s (21 atoms, 12 k-points, 5 steps) to 3.0 min (42 atoms, 36 k-points, 5 steps) on 16 vCPUs (AMD EPYC), summing to 10 min.", "r²SCAN relaxation in a fixed cell (15 atoms, 16 k-points, cell with vacuum, 5 steps): 44 s on 4 vCPUs (AMD EPYC).", "r²SCAN single point, 14 runs: from 7 s (3 atoms, 175 k-points) to 97 s (3 atoms, 3,510 k-points) on 4 vCPUs (AMD EPYC), summing to 9.1 min.", "r²SCAN single point, 12 runs (cell with vacuum): from 22 s (18 atoms, 169 k-points) to 3.5 min (42 atoms, 78 k-points) on 16 vCPUs, summing to 17 min.", "r²SCAN single point with band energies, 2 runs (cell with vacuum): 67 s (30 atoms, 35 k-points, bands at 26 k-points) and 3.4 min (42 atoms, 81 k-points, bands at 16 k-points) on 16 vCPUs (Intel Xeon).", "r²SCAN single point with band energies, 2 runs (3 atoms, bands at 1 k-point): 3 s (5×5×5 k-mesh) and 4 s (6×6×6 k-mesh) on 4 vCPUs (AMD EPYC).", "HSE06 single point with band energies (3 atoms, 6×6×6 k-mesh, bands at 3 k-points): 16 s on 16 vCPUs (AMD EPYC).", "HSE06 single point, 4 runs (cell with vacuum): from 70 s (15 atoms, 25 k-points) to 4.3 min (30 atoms, 16 k-points) on 16 vCPUs (AMD EPYC), summing to 11 min.", "Together these used 13 vCPU-hours.", "These runs were for 5 cuts of its faces together."]}}